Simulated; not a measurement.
{"formula": "Ag4Au3Sn", "space_group": "Immm", "property": "relaxed structure and formation energy", "method": {"name": "r²SCAN", "program": "dft", "known_error": "On alloys and other crystals with few anions or none in our tests, it missed measured formation enthalpies by 0.05 eV per atom and volumes by 1.5% on average. Its competing phases and elements may have used any of our builds. Put on one zero, their energies agreed within 0.13 meV per atom in nine of ten, but about one magnetic run in fifty ended in another state."}, "notes": ["The values with spin–orbit coupling rest on a further run, with no atom moved. All the others leave it out.", "The hull is built from a list of measured and predicted phases of these elements, in the same method. Most of those were relaxed by a learned potential and then loosely by DFT, which in a few left the potential's cell as it was.", "In our tests the cohesive energies of 22 transition metals missed by 0.4 eV per atom on average, and a compound carries its elements' errors in proportion.", "The states at the Fermi level are averaged over about 0.1 eV.", "A label such as Ag1 counts that element's sites, in the structure's order.", "The formation energy is relative to fcc Ag, fcc Au and grey Sn.", "Our list of phases has no other structure of this formula, so none was compared.", "r²SCAN puts grey tin, the reference for Sn, about 0.1 eV per atom too far below white tin, the metal (against the real difference in Mehl et al., arXiv:2010.07168). So a metal's formation energy can be about 0.1 eV too high for each Sn atom, as our fit to measured intermetallics also finds, with a wide scatter. That changes its energy above the hull only where elemental Sn is a competing phase."], "values": {"formation_energy_eV_per_atom": -0.005, "energy_above_hull_meV_per_atom": 77, "cohesive_energy_eV_per_atom": 3.13, "band_gap_eV": 0.0, "states_at_fermi_level_per_eV_per_atom": 0.3, "unenhanced_sommerfeld_coefficient_mJ_per_K2_per_mol_of_atoms": 0.71, "density_g_per_cm3": 12.98, "volume_Å3_per_atom": 18.24, "magnetic_order": "none", "formation_energy_with_spin_orbit_eV_per_atom": 0.0, "band_gap_with_spin_orbit_eV": 0.0, "states_at_fermi_level_with_spin_orbit_per_eV_per_atom": 0.31, "dimensions_of_bonding": 3, "is_polar": false, "nearest_neighbours_Å": {"Ag–Au": 2.84, "Ag–Ag": 2.85, "Ag–Sn": 2.9}, "neighbours": {"Ag1": "5 Au (2 at 2.84, 2 at 2.88 and 1 at 3.01 Å), 4 Ag (2 at 2.85 and 2 at 2.89 Å) and 1 Sn at 3.07 Å", "Ag2": "5 Ag (2 at 2.85, 2 at 2.89 and 1 at 3.09 Å), 3 Au (2 at 2.90 and 1 at 2.97 Å) and 2 Sn at 2.90 Å", "Au1": "6 Ag (4 at 2.90 and 2 at 3.01 Å) and 4 Au at 2.91 Å", "Au2": "5 Ag (2 at 2.84, 2 at 2.88 and 1 at 2.97 Å), 2 Sn at 2.90 Å and 3 Au (2 at 2.91 and 1 at 3.12 Å)", "Sn": "6 Ag (4 at 2.90 and 2 at 3.07 Å) and 4 Au at 2.90 Å"}, "lowest_mixture_of_other_formulas": [{"formula": "Ag3Au", "space_group": "Pm-3m", "share_of_atoms": 0.4, "formation_energy_eV_per_atom": -0.059, "structure_is_from": "the Materials Project"}, {"formula": "Ag4Au3", "space_group": "Immm", "share_of_atoms": 0.35, "formation_energy_eV_per_atom": -0.074, "structure_is_from": "Alexandria"}, {"formula": "AuSn", "space_group": "P6_3/mmc", "share_of_atoms": 0.25, "formation_energy_eV_per_atom": -0.13, "structure_is_from": "the Materials Project"}], "energy_above_that_mixture_meV_per_atom": 77}, "structure": {"cell": {"a": 4.899, "b": 4.901, "c": 12.159}, "sites": [["Ag", "4i", 0, 0, 0.2472], ["Ag", "4j", 0.5, 0, 0.1272], ["Au", "2a", 0, 0, 0], ["Au", "4j", 0.5, 0, 0.3716], ["Sn", "2c", 0.5, 0.5, 0]], "relaxed_in": "r²SCAN", "before_relaxation": {"source": "a calculated one from the Alexandria database", "space_group": "Immm", "cell": {"a": 4.759, "b": 4.78, "c": 13.198}, "sites": [["Ag", "4i", 0, 0, 0.2479], ["Ag", "4j", 0.5, 0, 0.1275], ["Au", "2a", 0, 0, 0], ["Au", "4j", 0.5, 0, 0.3716], ["Sn", "2c", 0.5, 0.5, 0]]}}, "notes_on_the_results": {"notes": ["DFT reaches this structure both by itself and after a learned potential has taken the relaxation's first steps. No distortion of lower symmetry was looked for, except any that an order of spins or orbitals brings, so the crystal may be unstable against one.", "No lower state came from starting with parallel spins."]}, "run_times": {"relaxation_and_ground_state": ["The learned potential PET-MAD, first guess at the structure, which DFT may not use (8 atoms): 12 s on 4 vCPUs (AMD EPYC).", "r²SCAN single point, 6 runs (8 atoms): from 8 s (200 k-points, light settings) to 20 s (600 k-points) on 4 vCPUs (AMD EPYC), summing to 78 s.", "r²SCAN relaxation, 2 runs (8 atoms): 9 s (243 k-points, 4 steps) and 14 s (600 k-points, 5 steps) on 16 vCPUs (AMD EPYC).", "r²SCAN relaxation, 2 runs (8 atoms, 120 k-points): 9 s (2 steps) and 18 s (7 steps) on 4 vCPUs (AMD EPYC).", "r²SCAN single point with band energies (8 atoms, 288 k-points, bands at 258 k-points): 15 s on 16 vCPUs (AMD EPYC).", "r²SCAN single point with density of states (8 atoms, 144 k-points, 1,152-point k-mesh for the density of states): 17 s on 4 vCPUs (AMD EPYC).", "r²SCAN+SOC single point with density of states (8 atoms, 144 k-points, 1,152-point k-mesh for the density of states): 25 s on 16 vCPUs (AMD EPYC).", "Together these used 26 vCPU-minutes."]}}